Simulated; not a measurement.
{"formula": "Rb2Sc2InTe6", "space_group": "C2/m", "property": "core-level shift in X-ray photoemission", "of": {"line": "Sc 2p", "reference": "scandium, in space group 194"}, "method": {"name": "r²SCAN without spin–orbit coupling, with a core electron lifted to the Fermi level on one atom in a supercell of 33 atoms, and the valence electrons relaxed (ΔSCF). Our own script subtracts the reference crystal's result", "program": "VASP 6.6.1", "known_error": "In our tests on 43 lines of metals it missed the measured shifts by 0.3 eV on average, and Pd's and Pt's in intermetallics were about 0.6 too high."}, "notes": ["A positive shift is a higher binding energy than the reference's. The initial-state part is from the level's depth in the ground state, and the screening part is positive where the hole is screened less well than in the reference. Satellites, vibrations and surfaces are left out.", "The level's depth is from the crystal's own cell, and the screening part from two runs of the supercell with the same settings, with the hole and without. There the hole's atom is a species of its own, and the others may have softer PAW files.", "The reference was calculated at its measured structure."], "values": {"binding_energy_from_the_fermi_level_eV": 399.12, "binding_energy_shift_eV": 0.82, "initial_state_part_eV": 0.27, "screening_part_eV": 0.55, "counted_from": "the Fermi level", "reference_counted_from": "the Fermi level"}, "structure": {"cell": {"a": 7.183, "b": 12.542, "c": 9.126, "beta": 105.13}, "sites": [["Rb", "4g", 0, 0.1638, 0], ["Sc", "4h", 0, 0.3315, 0.5], ["In", "2c", 0, 0, 0.5], ["Te", "4i", 0.2793, 0, 0.3078], ["Te", "8j", 0.2364, 0.1684, 0.6939]], "relaxed_in": "r²SCAN+rVV10", "starting_structure": "a calculated one from the Alexandria database"}, "ground_state": {"method": "r²SCAN+rVV10", "program": "our DFT code", "energy_above_hull_meV_per_atom": 103, "magnetic_order": "none"}, "notes_on_the_results": {"notes": ["The remaining notes are on the crystal's structure and ground state.", "The ground state's Fermi level lies about 0.4 eV below a gap of about 0.6 eV, with 1 hole between them for every 11 atoms."]}, "run_times": {"this_property": ["VASP, r²SCAN ground state with its core levels, 2 runs: 26 s (2 atoms, 5,200 k-points) and 4.2 min (11 atoms, 245 k-points) on 16 vCPUs (AMD EPYC).", "VASP, r²SCAN ΔSCF core-level binding energy from a ground state and a core-hole run, 2 runs: 11 min (36 atoms, 48 k-points) and 34 min (33 atoms, 24 k-points) on 16 vCPUs (Intel Xeon).", "Together these used 13 vCPU-hours.", "Its runs, timed or not, include those on its reference."]}}